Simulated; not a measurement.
{"formula": "Cu3OsCl8", "space_group": "C222", "property": "band gap", "method": {"name": "HSE06, without phonons or spin–orbit coupling", "program": "dft", "known_error": "In our tests on 44 magnetic insulators of 3d metals, HSE06 missed the measured gap, mostly an edge of absorption, by 0.7 eV on average, and was usually too wide."}, "notes": ["The least direct gap is taken within one spin.", "HSE06's band edges were sought on its k-mesh, at points where the ground state's bands lie at or near their edges, and where its own levels pointed to a narrower gap. So a place that symmetry doesn't fix is usually taken from those bands, and is only rough.", "HSE06 with spin–orbit coupling isn't set up here for magnets.", "Spin–orbit coupling, which is left out, may change this gap.", "Coordinates of k are in the reciprocal axes of the conventional cell.", "The remaining notes are on the crystal's structure and ground state.", "r²SCAN binds monovalent Cu in halides too weakly against divalent Cu and the metal, by 0.3 to 0.5 eV for each Cu atom in our tests against measurement. So it makes the real CuCl, CuBr and CuI unstable, and halides with less Cu too stable.", "Without a U, r²SCAN can turn an insulating oxide or halide with moments into a metal.", "The magnetic orders were compared without spin–orbit coupling, which is strong on Os, and can change which is lowest.", "r²SCAN can give a metal moments that are too large, or that the real one lacks, and can choose the wrong order."], "structure": {"cell": {"a": 7.042, "b": 9.859, "c": 7.292}, "sites": [["Cu", "2a", 0, 0, 0], ["Cu", "4k", 0.25, 0.25, 0.7664], ["Os", "2d", 0, 0, 0.5], ["Cl", "4g", 0, 0.2307, 0], ["Cl", "4h", 0, 0.2379, 0.5], ["Cl", "8l", 0.2332, 0.0095, 0.729]], "relaxed_in": "r²SCAN", "starting_structure": "a calculated one from the Alexandria database"}, "values": {"band_gap_eV": 0.22, "gap_type": "indirect", "valence_top_at": "near k = (0.42, 0.08, 0.5)", "conduction_bottom_at": "zone-boundary point k = (0, 1, 0.5)", "least_direct_gap_eV": 0.4, "least_direct_gap_at": "near k = (0.58, 0, 0.5)", "band_gap_with_spin_orbit_eV": null}, "ground_state": {"method": "r²SCAN", "program": "dft", "energy_above_hull_meV_per_atom": 51, "band_gap_eV": 0.0, "band_gap_with_spin_orbit_eV": 0.0, "magnetic_order": "ferromagnetic"}, "notes_on_the_results": {"notes": ["Both edges belong to the minority spin.", "The remaining notes are on the crystal's structure and ground state.", "Spin–orbit coupling takes the ground state's density of states at the Fermi level from 0.27 to 0.35 per eV per atom."]}, "run_times": {"this_property": ["HSE06 single point with band energies, 4 runs (12 atoms, 64 k-points, spin-polarised): from 92 s (bands at 11 k-points) to 4.3 min (bands at 6 k-points) on 16 vCPUs (Intel Xeon), summing to 9.6 min.", "PBEsol+U single point, 6 runs (12 atoms, 8 k-points, spin-polarised): 11 to 17 s each on 4 vCPUs (Intel Xeon), summing to 83 s.", "PBEsol+U search for the lowest filling of the orbitals (12 atoms, 8 k-points, spin-polarised, light settings): 58 s on 4 vCPUs (Intel Xeon).", "Together these used 2.7 vCPU-hours."]}}